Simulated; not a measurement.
{"formula": "MoIr2", "space_group": "Cmcm", "property": "Bader charges", "method": {"name": "r²SCAN, with Bader's analysis of the density", "program": "our DFT code", "known_error": "In our tests on over 100 crystals, our DFT code's and VASP's mean charges of an element differed by 0.01 e in the median, and by about 0.3 e at most, in perchlorates, where our DFT code's match a calculation with all the electrons."}, "notes": ["Sites are numbered by element in the order of the structure's list, and are given only where an element's atoms differ by 0.05 e or more.", "A Bader charge is not an oxidation state: in a salt it's usually smaller, and in an alloy it also counts how the atoms share the space.", "Our own script averages the atoms' charges, and gives any maximum of the density on a bond between two like atoms of a non-metal or metalloid to those atoms.", "Electrons between the atoms, as in an electride, count as an atom's unless the density has a maximum there.", "The values leave out spin–orbit coupling."], "caution": "The crystal's structure or ground state is in some doubt; see the notes after the results.", "values": {"mean_charges_e": {"Mo": 1.02, "Ir": -0.51}, "charges_of_unlike_sites_e": {"Ir1": -0.63, "Ir2": -0.39}, "mean_basin_volumes_Å3": {"Mo": 12.0, "Ir": 15.8}}, "structure": {"cell": {"a": 2.76, "b": 14.374, "c": 4.388}, "sites": [["Mo", "4c", 0, 0.1114, 0.25], ["Ir", "4c", 0, 0.444, 0.25], ["Ir", "4c", 0, 0.7765, 0.25]], "relaxed_in": "r²SCAN", "starting_structure": "a calculated one from the Alexandria database"}, "ground_state": {"method": "r²SCAN", "program": "our DFT code", "energy_above_hull_meV_per_atom": 12, "magnetic_order": "none"}, "notes_on_the_results": {"notes": ["The remaining notes are on the crystal's structure and ground state.", "The crystal lies 12 meV per atom above another structure of this formula, one from Alexandria in space group Pnma."]}, "run_times": {"this_property": ["Our DFT code, r²SCAN single point with Bader charges (6 atoms, 1,080 k-points): 33 s on 4 vCPUs (Intel Xeon)."]}}